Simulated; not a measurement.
{"formula": "Ba2Cu2SbP", "space_group": "P-6m2", "property": "electric field gradients and quadrupole couplings", "method": {"name": "r²SCAN+rVV10", "program": "dft", "known_error": "In our tests on 74 crystals, 83 quadrupole couplings of various elements lay typically 10% from the measured ones, and within 25% four times in five, though small ones can be far off."}, "notes": ["The gradients are for atoms at rest. Vzz is the tensor's principal value of largest size. A coupling is the size of eQVzz/h, for the isotope's tabulated quadrupole moment Q (Stone, IAEA, INDC(NDS)-0833, 2021). A site's number counts its element's sites in the structure's order.", "Spin–orbit coupling is left out, which can move the gradients at and beside Sb. In our tests it moved some heavy elements' by next to nothing, and Bi's in Bi₂Se₃ by over half."], "caution": "Some of these results are doubtful; see the notes after them.", "values": {"sites": {"Ba": {"Vzz_1e21_V_per_m2": -5.77, "asymmetry": 0.0, "isotope": "137Ba", "quadrupole_coupling_size_MHz": 32.9, "highest_NQR_line_MHz": 16.5}, "Cu1": {"Vzz_1e21_V_per_m2": 10.1, "asymmetry": 0.0, "Vzz_axis": "along c", "isotope": "63Cu", "quadrupole_coupling_size_MHz": 53.5, "highest_NQR_line_MHz": 26.7}, "Cu2": {"Vzz_1e21_V_per_m2": 9.87, "asymmetry": 0.0, "Vzz_axis": "along c", "isotope": "63Cu", "quadrupole_coupling_size_MHz": 52.5, "highest_NQR_line_MHz": 26.3}, "Sb": {"Vzz_1e21_V_per_m2": -4.01, "asymmetry": 0.0, "isotope": "121Sb", "quadrupole_coupling_size_MHz": 52.7, "highest_NQR_line_MHz": 15.8}, "P": {"Vzz_1e21_V_per_m2": -4.87, "asymmetry": 0.0}}}, "structure": {"cell": {"a": 4.387, "c": 9.348}, "sites": [["Ba", "2g", 0, 0, 0.2357], ["Cu", "1c", "1/3", "2/3", 0], ["Cu", "1f", "2/3", "1/3", 0.5], ["Sb", "1d", "1/3", "2/3", 0.5], ["P", "1e", "2/3", "1/3", 0]], "relaxed_in": "r²SCAN+rVV10", "starting_structure": "a calculated one from the Open Quantum Materials Database"}, "ground_state": {"method": "r²SCAN+rVV10", "program": "dft", "energy_above_hull_meV_per_atom": 41, "magnetic_order": "none"}, "notes_on_the_results": {"notes": ["By Löwdin's projections, Cu1's d orbitals hold 9.76 electrons, and dxy + dx²−y² − (dxz + dyz)/2 − dz² is −0.01, with z along the axis of Vzz; Cu2's d orbitals hold 9.78 electrons, and dxy + dx²−y² − (dxz + dyz)/2 − dz² is −0.03, with z along the axis of Vzz. These counts move charge from anions to cations, so they compare only between sites with like neighbours, and to about 0.03 electron. A positive imbalance makes Vzz more positive, but uneven p orbitals, which aren't counted, often outweigh it.", "At Ba, Sb and P, a coarser mesh of k-points may change the gradient by up to a quarter, or by 0.04 × 10²¹ V/m² where it is small."]}, "run_times": {"this_property": ["r²SCAN+rVV10 single point with electric field gradients (6 atoms, 3,249 k-points): 22 s on 16 vCPUs (AMD EPYC).", "r²SCAN+rVV10 single point with electric field gradients (6 atoms, 1,575 k-points): 30 s on 4 vCPUs (AMD EPYC).", "r²SCAN+rVV10 single point (6 atoms, 726 k-points): 32 s on 4 vCPUs (AMD EPYC).", "Together these used 10 vCPU-minutes."]}}